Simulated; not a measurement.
{"formula": "LiYb2Cl5", "space_group": "C2/c", "property": "elastic stiffness", "method": {"name": "r²SCAN, from the stresses under strains of about 1% with the atoms relaxed, at 0 K", "program": "dft", "known_error": "In our tests of r²SCAN on semiconductors and insulators without moments, the bulk modulus was typically 6% from the measured one (167 crystals), and the shear modulus 4%, mostly too high (57)."}, "notes": ["The constants are the independent ones, in Voigt's notation, with x along a and y in the plane of a and b.", "The first three moduli are a polycrystal's, as Hill's means of Reuss's and Voigt's bounds, and they give the sound speeds and the Debye temperature. The hydrostatic bulk modulus is a single crystal's, in the limit of zero pressure. The minimum conductivity is Cahill's estimate of what vibrations alone would carry in the same solid fully disordered, at high temperature, and isn't the crystal's.", "An elastically stable crystal can still have unstable vibrations.", "The values leave out spin–orbit coupling.", "The remaining notes are on the crystal's structure and ground state.", "r²SCAN binds trivalent Yb too weakly, by about 0.6 eV for each Yb atom beyond its usual error, and divalent YbCl₂ by 0.4, in our tests against measurement.", "r²SCAN puts ytterbium's filled 4f states too high, so the real gap may be much wider than r²SCAN's.", "With spin–orbit coupling a gap in r²SCAN is usually too narrow, so it needn't be nearer the real one than the gap without."], "values": {"bulk_modulus_GPa": 39.9, "shear_modulus_GPa": 17.6, "young_modulus_GPa": 46.1, "poisson_ratio": 0.31, "elastically_stable": true, "elastic_constants_GPa": {"C11": 54.5, "C12": 29.2, "C13": 31.7, "C22": 57.9, "C23": 29.7, "C33": 69.4, "C44": 22.7, "C55": 24.0, "C66": 14.4, "C15": -0.1, "C25": -6.8, "C35": -1.9, "C46": -0.2}, "density_g_per_cm3": 5.05, "hydrostatic_bulk_modulus_GPa": 39.5, "bulk_modulus_bounds_GPa": [39.5, 40.3], "shear_modulus_bounds_GPa": [17.0, 18.3], "universal_anisotropy_index": 0.4, "bulk_over_shear_modulus": 2.26, "young_moduli_along_x_y_z_GPa": [34.3, 37.4, 47.1], "linear_compressibilities_along_x_y_z_per_TPa": [9.71, 9.73, 5.9], "longitudinal_sound_speed_km_per_s": 3.54, "transverse_sound_speed_km_per_s": 1.87, "mean_sound_speed_km_per_s": 2.09, "debye_temperature_K": 223, "minimum_lattice_thermal_conductivity_W_per_m_K": 0.52}, "structure": {"cell": {"a": 15.224, "b": 6.469, "c": 7.112, "beta": 95.66}, "sites": [["Li", "4c", 0.25, 0.25, 0], ["Yb", "8f", 0.1036, 0.2257, 0.5697], ["Cl", "4e", 0, 0.0681, 0.25], ["Cl", "8f", 0.0915, 0.3812, 0.925], ["Cl", "8f", 0.219, 0.0727, 0.3159]], "relaxed_in": "r²SCAN", "starting_structure": "a calculated one from the Materials Project"}, "ground_state": {"method": "r²SCAN", "program": "dft", "energy_above_hull_meV_per_atom": 6, "magnetic_order": "none"}, "run_times": {"this_property": ["r²SCAN relaxation in a fixed cell for the elastic constants, 9 runs (16 atoms, 50 k-points): from 18 s (2 steps) to 56 s (5 steps) on 16 vCPUs (AMD EPYC), summing to 5.6 min."]}}